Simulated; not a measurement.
{"formula": "Ti7SiN8", "space_group": "Fm-3m", "property": "core-level shift in X-ray photoemission", "of": {"line": "N 1s", "reference": "TiN, in space group 225"}, "method": {"name": "r²SCAN without spin–orbit coupling, with a core electron lifted to the Fermi level on one atom in a supercell of 64 atoms, and the valence electrons relaxed (ΔSCF). Our own script subtracts the reference crystal's result", "program": "VASP 6.6.1", "known_error": "In our tests on 43 lines of metals it missed the measured shifts by 0.3 eV on average, and Pd's and Pt's in intermetallics were about 0.6 too high."}, "notes": ["The sites of N are numbered as the structure lists them, and a value without a site is the mean over its atoms.", "A positive shift is a higher binding energy than the reference's. The initial-state part is from the level's depth in the ground state, and the screening part is positive where the hole is screened less well than in the reference. Satellites, vibrations and surfaces are left out.", "The level's depth is from the crystal's own cell, and the screening part from two runs of the supercell with the same settings, with the hole and without. There the hole's atom is a species of its own, and the others may have softer PAW files.", "The reference was calculated at its measured structure."], "values": {"binding_energy_from_the_fermi_level_eV": 397.27, "binding_energy_shift_eV": 0.1, "initial_state_part_eV": -0.03, "screening_part_eV": 0.13, "binding_energy_from_the_fermi_level_by_site_eV": {"N1": 397.19, "N2": 397.3}, "binding_energy_shift_by_site_eV": {"N1": 0.02, "N2": 0.12}, "initial_state_part_by_site_eV": {"N1": -0.05, "N2": -0.03}, "screening_part_by_site_eV": {"N1": 0.07, "N2": 0.15}, "counted_from": "the Fermi level", "reference_counted_from": "the Fermi level"}, "structure": {"cell": {"a": 8.403}, "sites": [["Ti", "4a", 0, 0, 0], ["Ti", "24d", 0, 0.25, 0.25], ["Si", "4b", 0.5, 0.5, 0.5], ["N", "8c", 0.25, 0.25, 0.25], ["N", "24e", 0.2688, 0, 0]], "relaxed_in": "r²SCAN", "starting_structure": "an ordered model of a disordered alloy, made by putting other elements into a structure from the Materials Project or the Crystallography Open Database and relaxing it with the learned potential PET-OMat"}, "ground_state": {"method": "r²SCAN", "program": "our DFT code", "energy_above_hull_meV_per_atom": 175, "magnetic_order": "none"}, "run_times": {"this_property": ["VASP, r²SCAN ground state with its core levels, 2 runs: 46 s (2 atoms, 22×22×22 k-mesh) and 2.1 min (16 atoms, 9×9×9 k-mesh) on 16 vCPUs (AMD EPYC).", "VASP, r²SCAN ΔSCF core-level binding energy from a ground state and a core-hole run, 3 runs: from 6.1 min (54 atoms, 4×4×4 k-mesh) to 13 min (64 atoms, 54 k-points) on 16 vCPUs, summing to 26 min.", "Together these used 7.8 vCPU-hours.", "Its runs, timed or not, include those on its reference."]}}